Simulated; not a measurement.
{"formula": "CuAu5", "space_group": "Amm2", "property": "orbital make-up of the electronic states", "method": {"name": "r²SCAN, with Löwdin's projections of the states", "program": "our DFT code", "known_error": "In our tests on 61 crystals, our DFT code and VASP agreed within 0.05 eV on a centre and 1 point on a share nine times in ten, but another choice of orbitals often changes a share by 10 to 60% of itself, and typically moves a centre by 0.1 eV, or by 0.3 for an early metal's d and 0.7 for a metal's p."}, "notes": ["Our DFT code projects the states on free atoms' orbitals, made orthogonal by Löwdin's method, and our own script averages over energy, so counts and shares are approximate.", "A shell's centre is the mean energy of the middle 80% of its filled states, over all its element's atoms, and its marks are the means around their 10% and 90% points. Its count includes its share of the bonds, so a formally empty shell has one too.", "Energies are from the Fermi level, and states are counted down to −12 eV. A shell may have gaps between its marks, so its centre is a mean and needn't be a level. Weight in a distant band can pull a mark far out, and the centre too.", "Densities of states are of both spins, and are converged to about 5%, except beside narrow peaks and in dips. Those at the Fermi level are averaged over about 0.1 eV, so beside a steep edge they take in its tail.", "These states are calculated without spin–orbit coupling, which would split Au 5d."], "caution": "Some of these results are doubtful; see the notes after them.", "structure": {"cell": {"a": 4.748, "b": 2.883, "c": 14.67}, "sites": [["Cu", "2a", 0, 0, 0], ["Au", "2a", 0, 0, 0.342], ["Au", "2a", 0, 0, 0.6583], ["Au", "2b", 0.5, 0, 0.1101], ["Au", "2b", 0.5, 0, 0.4478], ["Au", "2b", 0.5, 0, 0.7786]], "relaxed_in": "r²SCAN", "starting_structure": "a calculated one from the Alexandria database"}, "values": {"filled_shells": {"Cu 3d": {"electrons_per_atom": 9.8, "centre_eV": -2.28, "lower_mark_eV": -4.0, "upper_mark_eV": -1.7}, "Au 5d": {"electrons_per_atom": 9.8, "centre_eV": -4.39, "lower_mark_eV": -6.4, "upper_mark_eV": -2.2}}, "states_at_the_fermi_level_per_eV_per_atom": 0.28, "mean_states_per_eV_per_atom_in_ranges_from_the_fermi_level": {"−1.5 to 0 eV": 0.29, "−0.3 to 0 eV": 0.27, "0 to 0.3 eV": 0.3, "0 to 1.5 eV": 0.26}, "shares_at_the_fermi_level_percent": {"Au 5d": 25, "Cu 3d": 6, "the rest": 69}, "states_at_the_fermi_level_per_eV_per_atom_of_its_element": {"Cu 3d": 0.099, "Au 5d": 0.083}}, "ground_state": {"method": "r²SCAN", "program": "our DFT code", "energy_above_hull_meV_per_atom": 35, "magnetic_order": "none"}, "notes_on_the_results": {"notes": ["Within 1.5 eV of the Fermi level the density of states, per eV and atom and averaged over about 0.1 eV, is highest (0.38) at the lower end of that range. Within 1.5 eV of the Fermi level it is lowest (0.24) at +1.35 eV.", "The rest of the states lies in shells that aren't named, such as most elements' outer s, or in no orbital, as between the atoms. At the Fermi level it is so large that the named shells are a poor description. Most metals' empty p shells aren't projected on, so their neighbours' counts and shares take in part of that weight.", "The remaining notes are on the crystal's structure and ground state.", "Another structure of this formula, one from Alexandria in space group P4/mmm, lies 34 meV per atom below the crystal."]}, "run_times": {"this_property": ["Our DFT code, r²SCAN single point with density of states (6 atoms, 1,352 k-points, 7,406-point k-mesh for the density of states): 76 s on 16 vCPUs (Intel Xeon)."]}}